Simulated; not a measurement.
{"step": "SiI2OH* → SiIOH* + I*", "face": "tetragonal WSi₂(112)", "about": "Part of a network of reactions for the thermal atomic layer deposition of WSi2 on itself. The slab was cut from the crystal at rev-vdW-DF2's lattice (a = 3.226, c = 7.858 Å), and is 8.4 Å thick, with its lowest 57% of atoms held and Si outermost. In rev-vdW-DF2 it had the lowest surface energy of 19 endings of 9 low-index faces that aren't polar, each in its smallest cell, at chemical potentials midway between those of the film's equilibria with its two neighbouring solids. In rev-vdW-DF2's tests of this slab with Cl, CO and an adatom, a finer k-mesh than the energies' moved an energy of adsorption by up to 0.005 eV (0.3%), a wider cell (where the site was the same) by 0.04 eV (2.4%), and more held layers by 0.09 eV (5.5%), where the percentages are of those energies' mean size. Its outer atoms shift off their symmetric places, in patterns that lie within 0.02 eV a cell of one another. The film is taken to be this form of the crystal, though it may grow in another, or be amorphous.", "method": "Plane-wave PAW DFT in our DFT code. rev-vdW-DF2 made the structures and vibrations, from starts that learned potentials proposed, and r²SCAN+rVV10, optB88-vdW and RPBE are single points on those structures. optB88-vdW is close kin to rev-vdW-DF2, so their agreement shows little, and RPBE has no dispersion, so it binds large fragments too weakly. A star marks what is adsorbed. Each fragment is alone in its cell on a clean face, where a film that grows is crowded and rough. Energies are electronic, with no zero-point energy unless they say so. The slab is W24Si60, with its lowest 48 atoms held, in a cell of 1.24 nm² by 25 Å, with a dipole correction. Its k-mesh is 2×2 shifted for structures and 3×3 for energies, which are extrapolated from a Gaussian smearing of 0.2 eV. Each energy had a search for lower electronic states. rev-vdW-DF2's also tested for a magnet, and the other methods have spin only where it found one. Wavenumbers are with the slab held still, so by the reduced mass the stretch of a bond to one of its atoms is too low, by up to about half where that atom is much the lighter. Reactants and products are each at their lowest found, and apart, from runs that aren't among those timed here. Atoms count as bonded within 1.22 times the sum of their covalent radii plus 0.1 Å, and hollows of different stacking aren't told apart.", "search": "The learned potential PET-MAD began 18 scans and 40 guesses with the bonds half made, and refined the lowest, which it also tried at 24 other places. Another learned potential climbed from 32 copies of the lowest tops. DFT tried 1 of the lowest paths, and a lower one may exist. Moves between sites and conformers are taken to be faster than the step. One calculator jumped between all these structures, which is the likely cause of any warning on its trajectory's energy.", "known_errors": ["Against 15 barriers of small molecules on Ru, Rh, Ir and NiAl, derived from measurements (three are those of functionals that match molecular beams, one of them RPBE), the mean absolute error was 0.41 eV (46% of the mean size) in rev-vdW-DF2, 0.50 (55%) in r²SCAN+rVV10, 0.35 (39%) in optB88-vdW and 0.16 (18%) in RPBE. On average rev-vdW-DF2 put the 7 from the gas 0.56 eV (77%) too low, the 5 splittings on the surface 0.29 eV (31%) too low and the 3 recombinations 0.28 eV (22%) too high. In rev-vdW-DF2, 29 differences between them of over 0.2 eV (0.87 on average) were 58% off, and 86% had the right sign. So rev-vdW-DF2 missed our pass mark (0.2 eV and 25%, with differences under 50% off and 85% right in sign). RPBE met it. Trends between faces are barely tested. No measured case had a halogen, a precursor or a large ligand, or was on Mo or a silicide.", "A random 162 steps were searched again on PET-MAD alone, about three times as hard and from another seed. In rev-vdW-DF2 its top was over 0.1 eV lower (about 14% of a typical barrier) in 24, and that much higher in 11. Only 10 of the lower ones were converged saddles that lead to the products, and those were at most 0.5 eV lower.", "As a test of the program alone, VASP made r²SCAN+rVV10 single points on the same structures for 1099 steps of smaller fragments without spin. Its barriers differed from our DFT code's by a mean 0.004 eV (0.6% of their mean size), and by at most 0.03."], "outcome": "The top is a saddle that was converged on DFT's forces, with a negative curvature along its mode. DFT relaxations from its two sides gave the structures before and after it. Those could stop at 0.05 eV/Å, so either may be a shelf and no true minimum.", "top_above_the_reactants_eV": {"rev-vdW-DF2": 0.02, "r²SCAN+rVV10": 0.03, "optB88-vdW": 0.01, "RPBE": 0.02, "range": "0.02 eV, of values near zero (0.02 eV without RPBE)"}, "reaction_energy_eV": {"rev-vdW-DF2": -0.32, "r²SCAN+rVV10": -0.39, "optB88-vdW": -0.4, "RPBE": -0.48, "range": "0.16 eV, 40% of their mean size (0.08 eV without RPBE)", "signs": "agree"}, "rates": {"about": "By transition-state theory, at kT/h over the highest in free energy of the top and the two sides, with no tunnelling, diffusion or count of equivalent paths. Where two fragments meet, a constant is per site, and is to be multiplied by both coverages. The adsorbate's atoms vibrate harmonically on a rigid slab, with imaginary modes and those under 50 cm⁻¹ raised to that, which understates the entropy of what is loosely bound.", "°C": [200, 300, 400], "forward": {"rev-vdW-DF2_zero_point_change_to_the_top_eV": 0.0, "rev-vdW-DF2_prefactor_over_the_top_at_300_°C_per_s": "2.0e+12", "log10_rate_constant_per_s": {"rev-vdW-DF2": [12.1, 12.2, 12.2], "r²SCAN+rVV10": [12.0, 12.0, 12.1], "optB88-vdW": [12.3, 12.3, 12.3], "RPBE": [12.1, 12.2, 12.2], "range": [0.3, 0.3, 0.2], "range_without_RPBE": [0.3, 0.3, 0.2]}}, "backward": {"rev-vdW-DF2_zero_point_change_to_the_top_eV": -0.03, "rev-vdW-DF2_prefactor_over_the_top_at_300_°C_per_s": "1.9e+12", "log10_rate_constant_per_s": {"rev-vdW-DF2": [9.0, 9.5, 10.0], "r²SCAN+rVV10": [8.0, 8.8, 9.3], "optB88-vdW": [8.2, 9.0, 9.5], "RPBE": [7.3, 8.1, 8.8], "range": [1.7, 1.4, 1.2], "range_without_RPBE": [1.0, 0.7, 0.7]}}}, "in_rev-vdW-DF2": {"apart": {"SiI2OH*": "Si to 2 Si and 1 W; I to 1 Si (×2)", "I*": "I to 1 Si", "SiIOH*": "Si to 1 Si and 1 W"}, "along_the_path": {"before": {"eV_against_the_top_on_the_structures_mesh": -0.02, "parting_Si3–I4_Å": 2.77, "bonded": "Si to 2 Si and 1 W; I to 1 Si (×2)"}, "top": {"eV_against_the_top_on_the_structures_mesh": 0.0, "parting_Si3–I4_Å": 3.15, "bonded": "Si to 2 Si and 1 W; I to 1 Si (×2)"}, "after": {"eV_against_the_top_on_the_structures_mesh": -0.02, "parting_Si3–I4_Å": 3.57, "bonded": "Si to 1 Si and 1 W; I to 1 Si (×2)"}}, "at_the_top": {"bonds_to_the_slab_Å": {"Si3–W(s)": [2.44], "Si3–Si(s)": [2.57, 2.89], "I4–Si(s)": [2.57], "I5–Si(s)": [2.87]}, "own_bonds_Å": {"O1–H2": 0.99, "O1–Si3": 1.65, "Si3–I5": 2.58}, "bader_charge_e": -0.36, "bader_charges_e": {"O1": -1.39, "H2": 0.56, "Si3": 1.24, "I4": -0.41, "I5": -0.35}, "work_function_eV": {"clean": 4.63, "with_it": 4.63}, "d_band_centre_of_the_bonded_atoms_when_clean_eV": -0.31, "largest_move_of_a_slab_atom_Å": 0.38, "wavenumbers_cm-1": "23 28 34 50 83 108 133 164 189 213 324 343 806 884 3397", "structure_Å": "O1 0.00 0.00 2.12; H2 -0.82 0.25 1.64; Si3 1.26 -0.50 1.20; I4 0.69 -3.27 2.59; I5 3.19 0.23 2.76; W(s) 1.76 -1.14 -1.11; Si(s) 0.95 1.36 -0.54; Si(s) 0.44 -3.02 0.05; Si(s) 3.93 0.23 -0.02"}}, "doubts": ["Some of these results are doubtful; see the notes after them."], "notes_on_the_results": {"doubts": ["On a rigid slab the saddle has no imaginary mode, so its lowest one is left out of the rates."]}, "run_times": ["a search for a fragment's poses with the learned potential PET-MAD (89 atoms): 492 s on 16 vCPUs (Intel Xeon).", "a search for a step's saddles with the learned potential PET-MAD (89 atoms): 1,043 s on 16 vCPUs (AMD EPYC).", "rev-vdW-DF2 search for a saddle and its ends in our DFT code, with the learned potential PET-MAD choosing the steps (89 atoms): 451 s on 16 vCPUs (Intel Xeon).", "rev-vdW-DF2 relaxation of a slab in our DFT code (84 atoms): 26 s on 16 vCPUs (AMD EPYC).", "rev-vdW-DF2 single point on a slab in our DFT code, with a search for lower electronic states, 3 runs (84 to 89 atoms): 16 to 421 s each on 16 vCPUs (AMD EPYC, Intel Xeon).", "r²SCAN+rVV10 single point on a slab in our DFT code, with a search for lower electronic states, 2 runs (84 to 89 atoms): 82 to 197 s each on 16 vCPUs (AMD EPYC).", "optB88-vdW single point on a slab in our DFT code, with a search for lower electronic states, 2 runs (84 to 89 atoms): 29 to 40 s each on 16 vCPUs (AMD EPYC).", "RPBE single point on a slab in our DFT code, with a search for lower electronic states, 2 runs (84 to 89 atoms): 19 to 45 s each on 16 vCPUs (AMD EPYC, Intel Xeon).", "searches for saddles and their ends with a learned potential, and not DFT (89 atoms): 28 s on one shared H100.", "rev-vdW-DF2 force constants of an adsorbate by finite differences in our DFT code (89 atoms): 375 s on 16 vCPUs (AMD EPYC)."]}